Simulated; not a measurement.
{"formula": "Ba3Sc2O5F2", "space_group": "I4/mmm", "property": "phonon spectrum", "method": {"name": "harmonic phonons by finite displacements in r²SCAN", "program": "The DFT code for the forces and phonopy 4.13 for the interpolation, with our own scripts for the force constants and sums", "known_error": "In our tests of r²SCAN on insulators without moments, the highest optical frequency at Γ, without any longitudinal shift, was typically 1.3% from the measured one (91 crystals) and the entropy at 298 K 1.2% (62), with nine in ten within about 6 and 4%, but one soft polar mode was 30% too low."}, "notes": ["The force constants are from frozen waves at 10 distinct wavevectors, on a superlattice that is at least 11 Å across.", "The LO–TO splitting is from Born charges and ε∞ found by perturbation theory with r²SCAN.", "The optical frequencies at Γ are without the shift of the longitudinal modes.", "The sums over the modes are given whether or not the crystal survives to each temperature, and leave out anharmonicity and thermal expansion.", "An instability between the calculated wavevectors could be missed, as could a weak one to a uniform strain.", "The Debye temperature is that of a Debye spectrum with the same mean frequency, and can lie far from the usual one, which rests on the sound waves.", "The dispersion's lines are in the reciprocal axes of the conventional cell, and run from Γ up to the wave that doubles the primitive cell. At ζ = 0 the longitudinal modes have their shift for that direction.", "Wavevectors q are in the reciprocal axes of the conventional cell.", "The remaining notes are on the crystal's structure and ground state.", "The gap in r²SCAN is typically 20 to 30% too narrow, by our tests."], "structure": {"cell": {"a": 4.154, "c": 22.146}, "sites": [["Ba", "2a", 0, 0, 0], ["Ba", "4e", 0, 0, 0.1755], ["Sc", "4e", 0, 0, 0.4097], ["O", "2b", 0, 0, 0.5], ["O", "8g", 0, 0.5, 0.1014], ["F", "4e", 0, 0, 0.2998]], "relaxed_in": "r²SCAN", "starting_structure": "a calculated one, made by putting other elements into a structure from the Materials Project or the Crystallography Open Database and relaxing it with the learned potential PET-OMat"}, "values": {"has_imaginary_modes": false, "highest_frequency_cm-1": 747, "optical_frequencies_at_gamma_cm-1": [63, 63, 76, 76, 110, 127, 131, 131, 139, 139, 175, 176, 176, 202, 202, 215, 235, 241, 248, 249, 249, 277, 303, 303, 305, 305, 397, 473, 473, 475, 475, 492, 701], "highest_longitudinal_frequency_at_gamma_cm-1": 747, "frequencies_at_zone_boundary_cm-1": {"q = (0, 0, 1)": [27, 27, 54, 54, 64, 78, 78, 87, 133, 133, 134, 134, 137, 182, 183, 183, 197, 197, 234, 244, 249, 249, 249, 270, 303, 303, 305, 305, 320, 451, 474, 474, 475, 475, 492, 747], "q = (1/2, 1/2, 0)": [61, 65, 75, 95, 96, 98, 99, 122, 122, 127, 131, 139, 163, 166, 176, 178, 182, 193, 213, 242, 274, 274, 315, 315, 350, 372, 372, 392, 392, 440, 454, 459, 461, 549, 674, 718], "q = (1/2, 0, 1/2)": [72, 74, 86, 89, 90, 93, 102, 110, 112, 121, 136, 140, 143, 184, 198, 200, 207, 224, 231, 244, 279, 285, 290, 313, 315, 319, 323, 377, 384, 447, 453, 456, 479, 530, 620, 700]}, "dispersion_cm-1": {"(ζ, 0, 0)": {"ζ = 0": [0, 0, 0, 63, 63, 76, 79, 110, 127, 131, 139, 139, 158, 175, 176, 185, 202, 202, 215, 235, 241, 248, 249, 249, 277, 303, 303, 305, 397, 415, 473, 473, 475, 492, 617, 701], "ζ = 1/2": [72, 74, 87, 89, 90, 93, 97, 111, 113, 130, 131, 136, 143, 184, 200, 204, 204, 219, 231, 245, 279, 285, 290, 313, 315, 319, 323, 377, 384, 447, 453, 456, 479, 530, 620, 700], "ζ = 1": [27, 27, 54, 54, 64, 78, 78, 87, 133, 133, 134, 134, 137, 182, 183, 183, 197, 197, 234, 244, 249, 249, 249, 270, 303, 303, 305, 305, 320, 451, 474, 474, 475, 475, 492, 747]}, "(ζ, ζ, 0)": {"ζ = 0": [0, 0, 0, 63, 63, 76, 79, 110, 127, 131, 139, 139, 158, 175, 176, 185, 202, 202, 215, 235, 241, 248, 249, 249, 277, 303, 303, 305, 397, 415, 473, 473, 475, 492, 617, 701], "ζ = 1/4": [63, 69, 85, 87, 90, 91, 94, 101, 120, 124, 135, 146, 147, 162, 198, 204, 208, 219, 227, 233, 262, 279, 289, 290, 325, 325, 336, 345, 418, 422, 453, 464, 466, 529, 649, 711], "ζ = 1/2": [61, 65, 75, 95, 96, 98, 99, 122, 122, 127, 131, 139, 163, 166, 176, 178, 182, 193, 213, 242, 274, 274, 315, 315, 350, 372, 372, 392, 392, 440, 454, 459, 461, 549, 674, 718]}, "(0, 0, ζ)": {"ζ = 0": [0, 0, 0, 63, 63, 76, 76, 126, 127, 131, 131, 139, 139, 176, 176, 179, 202, 202, 235, 241, 248, 249, 249, 277, 303, 303, 305, 305, 316, 451, 473, 473, 475, 475, 492, 747], "ζ = 1/2": [18, 18, 38, 59, 59, 77, 77, 107, 132, 132, 135, 137, 137, 179, 179, 181, 200, 200, 235, 242, 248, 249, 249, 273, 303, 303, 305, 305, 318, 451, 473, 473, 475, 475, 492, 747], "ζ = 1": [27, 27, 54, 54, 64, 78, 78, 87, 133, 133, 134, 134, 137, 182, 183, 183, 197, 197, 234, 244, 249, 249, 249, 270, 303, 303, 305, 305, 320, 451, 474, 474, 475, 475, 492, 747]}}, "density_of_states": {"bin_width_cm-1": 40, "percent_of_modes": [0, 8, 16, 12, 9, 9, 8, 7, 6, 3, 3, 9, 1, 2, 0, 1, 1, 3, 0]}, "mean_frequency_cm-1": 259, "mean_frequency_by_element_cm-1": {"Ba": 105, "Sc": 304, "O": 367, "F": 178}, "debye_temperature_of_the_mean_frequency_K": 497, "widest_gap_cm-1": 26, "branch_groups": [{"branches": 35, "range_cm-1": [0, 674], "kinetic_energy_percent": {"O": 40, "Ba": 26, "F": 17, "Sc": 17}}, {"branches": 1, "range_cm-1": [700, 747], "kinetic_energy_percent": {"O": 92}}], "zero_point_energy_meV_per_atom": 48.2, "vibrational_free_energy_meV_per_atom": {"50 K": 48, "100 K": 45, "200 K": 31, "298 K": 8, "600 K": -103, "1000 K": -307}, "vibrational_entropy_J_per_K_mol_atoms": {"50 K": 2.5, "100 K": 8.2, "200 K": 18.7, "298 K": 26.6, "600 K": 42.6, "1000 K": 55.0}, "isochoric_heat_capacity_J_per_K_mol_atoms": {"50 K": 5.2, "100 K": 11.6, "200 K": 18.5, "298 K": 21.3, "600 K": 23.9, "1000 K": 24.5}, "isochoric_specific_heat_at_298_K_J_per_g_K": 0.413, "mean_on_site_force_constant_N_per_m": {"Ba": 110, "Sc": 280, "O": 152, "F": 41}, "rms_displacement_along_one_axis_at_298_K_Å": {"Ba": 0.086, "Sc": 0.068, "O": 0.096, "F": 0.134}, "rms_displacement_along_one_axis_at_0_K_Å": {"Ba": 0.037, "Sc": 0.039, "O": 0.061, "F": 0.075}, "rms_displacement_by_axis_at_298_K_Å": {"Ba": {"c": 0.084, "perpendicular to c": 0.087}, "Sc": {"c": 0.075, "perpendicular to c": 0.065}, "O": {"c": 0.111, "perpendicular to c": 0.088}, "F": {"c": 0.104, "perpendicular to c": 0.147}}}, "ground_state": {"method": "r²SCAN", "program": "dft", "energy_above_hull_meV_per_atom": 0, "magnetic_order": "none"}, "notes_on_the_results": {"notes": ["The zone's boundary is listed only where a wave doubles the cell. The softest mode there has 68% of its kinetic energy on Ba, 15% on Sc and 13% on O, and moves the atoms mostly perpendicular to c. Ba moves furthest."]}, "run_times": {"this_property": ["r²SCAN single point, 13 runs (12 atoms, 128 k-points): 13 to 33 s each on 4 vCPUs (AMD EPYC), summing to 6.1 min.", "r²SCAN single point, 62 runs: from 13 s (24 atoms, 64 k-points) to 88 s (48 atoms, 32 k-points) on 16 vCPUs, summing to 33 min.", "r²SCAN DFPT permittivity and Born charges with their ground state (12 atoms, 49 k-points, further k-points of its own for the field's response): 19 s on 4 vCPUs (AMD EPYC).", "phonopy, phonon spectrum and thermal properties from given force constants (12 atoms): 4 s on 4 vCPUs (AMD EPYC).", "phonopy, phonon density of states from given force constants (12 atoms): 6 s on 4 vCPUs (Intel Xeon).", "phonopy, phonon dispersion from given force constants (12 atoms): 2 s on 4 vCPUs (Intel Xeon).", "Together these used 9.4 vCPU-hours."]}}